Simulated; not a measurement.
{"title": "A matched pair for the selective deposition of Ru: Ru(tmm)(CO)₃, with Si(nPr)Cl₃ as the inhibitor, on Ru(0001) and on SiO₂", "precursor": "Ru(tmm)(CO)₃ [tricarbonyl(trimethylenemethane)ruthenium]", "inhibitor": "Si(nPr)Cl₃ [trichloro(propyl)silane]", "series": ["Selective deposition: Ru(tmm)(CO)₃ [tricarbonyl(trimethylenemethane)ruthenium], after each inhibitor, on two surfaces. The first is bare Ru(0001), and the second is amorphous SiO₂ with 4.1 OH per nm²"], "method": "Plane-wave PAW DFT, on periodic slabs. Learned potentials quenched any glass and proposed the poses and paths, and r²SCAN+rVV10 refined the lowest, so it gives the structures, bond lengths and charges. The other functionals' energies are single points on those structures, with hybrids only where the slab has a gap. A lower pose or path may exist, and only a few sorts of first reaction were searched. On a layer those were up to three sorts at what is left of the surface, and one attack on the inhibitor.", "known_errors": "Such calculations failed our test of whether they predict a measured selectivity. A kinetic rule, which we fixed beforehand, turned their energies into a call of growth on one surface, on the other, or with no selectivity. It was right for 22 of 50 published cases (44%), where always saying “no selectivity” is right for 25. Of the 25 selective cases it got 6 and had 3 backwards, and it called 9 of the other 25 selective. Where all the functionals agreed it was right for 19 of 38. On 24 further cases it got 11, as does that same guess. This tests the slabs, the energies and that rule together, and says nothing of any one energy's accuracy. The simpler comparisons of rates that are given here weren't tested themselves, and neither they nor the methods' agreement should be read as a forecast of whether or where a film grows. Each surface is one small, ideal patch, which is taken to stay as it is. A rate is that of the most reactive site that was found, however scarce, so a face with few such sites can seem as reactive as one with many. Steps, grain boundaries, dirt, later reactions, the precursor's decomposition in the gas and the growth of nuclei are left out, so a ratio of first steps' rates isn't a film's selectivity. This method's transition states missed our check against measurements: r²SCAN+rVV10 put 18 of 19, mostly of small molecules on silicon and metals, lower against the gas than experiments do, and was off by 0.38 eV on average (76% of their mean size, or 3.7 decades in a rate at 250 °C), and rev-vdW-DF2 by 0.30 eV (59%). A second check judged r²SCAN+rVV10's mean errors by pass marks that we fixed beforehand. Its measurements are mostly of small molecules, and its desorptions mostly of weakly bound ones, near 200 K. The 55 free-energy barriers to desorption from metals were 22% off, mostly too high, which passes, but is no better than guessing one value for all (rev-vdW-DF2 was 30% off, mostly too low, and misses). Without Au and Ag r²SCAN+rVV10's error is 32%, which would miss. The 31 on bare oxides and graphite were 18% off, which passes (rev-vdW-DF2 was 29% off, and misses). The 20 prefactors of desorption were 1.5 decades off, mostly too high, which only just passes, but is no better than guessing one value for all. The 16 free-energy barriers to a first reaction on metals were 26% off, mostly too low, which misses (rev-vdW-DF2 was 26% off, mostly too low, and misses). The 14 free-energy barriers to a layer's decomposition on metals were 51% off, mostly too high, which misses, and is no better than guessing one value for all (rev-vdW-DF2 was 50% off, and misses). The worst was four times too high, in a perfect layer that left its fragments no free site, and 3 more layers gave no value. The 10 chances that a precursor reacts at a collision were 4.2 decades off, too high in 8, which misses, and is no better than guessing one value for all (rev-vdW-DF2 was 4.0 decades off, too high in 8, and misses). About half of those references are our estimates from the dose that saturates a face, whereas the calculation is for its best site. The 12 chances that H₂ or CH₄ reacts at a collision with a metal were 1.6 decades off, too high in 12, which passes (rev-vdW-DF2 was 1.0 decades off, too high in 10, and passes). The 43 full layers' densities were 27% off, which misses. On metals the outcome was right for 42 of 43 molecules that react on heating, and 18 of 27 that leave whole, which misses. Another 5 of its slowest cases hadn't ended. No rate was checked for a precursor of Mo, Ru or Hf, on a native oxide, or for any precursor on a layer. The SiO₂ slab isn't in its lowest form. The values here count from the slab as it was prepared, unless they say otherwise.", "definitions": "Energies are electronic ones, in eV, with no zero-point term. A binding energy, a top and a reaction energy count from the surface and the molecule apart, and are negative where they lie lower. A reaction's top is its highest saddle, or what stands in for one, and its products may lie higher still. Its barrier is that top above the whole molecule's bound state, as it's given. No barrier was searched between that state and the gas or a path's start, so the desorption barrier is taken as the binding's size. A reaction's values are those of the site where its path was followed, and its product may lie lower at another. A table of the fastest reaction's rates takes each method's own fastest at each temperature. But on a layer each reaction's way in from the gas was followed too, and gives the top where it's the harder step. A layer's loss counts from the intact layer, with any co-reactant apart. It's that of one of the better-held molecules, so a weaker one may go sooner, and the last ones later. A method that has no value for it is given r²SCAN+rVV10's in the fates. Those and the uptakes are a freshly dosed layer's, before any co-reactant. A star marks what is bound to the surface, and ·H a molecule or ligand that has taken up a hydrogen.", "rates": {"about": "Rates are by transition-state theory, from each named method's energies on r²SCAN+rVV10's structures, with a value for each temperature. The spread is the range of the methods' logarithms. rev-vdW-DF2 and optB88-vdW are close kin, so their agreement shows little. Gases are ideal, with their translation, rigid rotation, symmetry number and spin. Calculated vibrations are r²SCAN+rVV10's harmonic ones, of the whole molecule and of the surface's light atoms that it engages. A small imaginary one counts as real, and any under 50 cm⁻¹ is raised to that. Estimated vibrations come from a rule of ours, which turns a gas's rigid motions into soft vibrations and is fitted to calculated ones, so their prefactors are only typical ones. On 919 calculated states, most of them outside that fit, it misses the free energy's thermal part by 12% on average (about 13-fold in a rate at 280 °C), and by far more with bulky ligands, so it's shifted to match a like calculated state where there is one. For a bulky precursor that is bonded or reacting on an insulator's layer, that shift instead comes from fits of ours to how tightly its structure is held, made on about 4,000 calculated states. With each face left out in turn, they miss those states' thermal part by 5% on average (about threefold in a rate at 250 °C). They're less sure in the most crowded states, and at a top that is no saddle. On a conductor's layer the same fits are used, and are less sure, since they were made on insulators. They're corrected there by half of their mean miss on the clean face, for that precursor or else for others. Every site is taken to cover 0.2 nm², to match the calculated one, to ignore its neighbours and to trap each molecule that strikes it while it's empty. Desorption follows from that by detailed balance. “At once” marks a constant over kT/h, about 10¹³ s⁻¹, where this theory fails and no spread is given. A reaction's rate is how fast an unreacted site is converted for good, if that were its only reaction. A product can fall back until its by-product leaves, or until a further step uses it up, which is assumed to take a second. Only the time that a site spends unreacted is counted, so a rate can exceed that step's. A reaction with no barrier, whose product lies below the bound molecule, is taken straight from the gas, with no wait as that molecule, so its rate is an upper limit. An H atom that splits off an arriving molecule on a metal is assumed not to return. The rate includes the wait for a molecule, so it can't exceed the collisions, and methods that all reach that limit may still differ on the barrier. Tunnelling, other conformers and a weakly bound molecule's free gliding are left out, so the spread isn't the whole error. These are single steps on an ideal face, and not rates of growth.", "celsius": [150, 250, 350], "pressures_Pa": {"precursor": 10, "inhibitor": 100}}, "surfaces": {"Ru(0001)": {"is": "bare Ru(0001)", "work_function_eV": {"r²SCAN+rVV10": 5.15}}, "SiO₂": {"is": "amorphous SiO₂ with 4.1 OH per nm²", "note": "This is one patch of 1.5 nm² of one glass, whose sites differ from each other and from other patches'. It has strained small rings, and hollows about 5 Å deep.", "its_form_here": "These are the values of another form of the surface, 0.02 eV below the prepared one in r²SCAN+rVV10, to which it relaxed once a molecule was taken off.", "slab's_band_edges_from_the_vacuum_eV": {"r²SCAN+rVV10": {"highest_filled": -7.92, "lowest_empty": -1.73}, "HSE06-D3(BJ)": {"highest_filled": -8.86, "lowest_empty": -1.55}}}}, "precursor_on_the_clean_surfaces": {"Ru(0001)": {"cell": "1.01 nm², 64 atoms before the gas, 3×3 k-points and 540 eV", "doubts": ["Some of these results are doubtful; see the notes after them."], "whole_molecule": {"held_by": "10 bonds between its C and the face's Ru, 3 bonds between its Ru and the face's Ru and 1 bond between its O and the face's Ru", "shortest_distances_Å": {"its C to the face's Ru": 2.0, "its Ru to the face's Ru": 2.66, "its O to the face's Ru": 2.19}, "its_most_stretched_bond": "Ru–C, by 61%", "bader_charge_of_the_bound_molecule_e": -1.39, "binding_energy_eV": {"r²SCAN+rVV10": -4.17, "rev-vdW-DF2": -3.54, "optB88-vdW": -3.2, "spread": "0.97 eV (23%)"}, "vibrations": "calculated", "desorption": {"log10_prefactor_per_second_at_250_C": 18.9, "log10_rate_constant_per_second": {"r²SCAN+rVV10": [-32.3, -22.5, -15.8], "rev-vdW-DF2": [-24.7, -16.3, -10.7], "optB88-vdW": [-20.7, -13.1, -8.0], "spread": [11.6, 9.4, 7.8]}}}, "fastest_reaction_by_r²SCAN+rVV10_at_250_C": {"equation": "Ru(tmm)(CO)₃ → C₇H₅O₃Ru* + H*, by C–H scission", "doubts": ["Its top is the highest structure on the lowest way through all that DFT's search calculated, and may be no true saddle.", "Some of these results are doubtful; see the notes after them."], "sort": "scission of one of its C–H bonds", "lengths_at_its_top_Å": {"C–H, parting": 1.57}, "bader_charge_of_the_gas's_atoms_at_its_end_e": -1.74, "barrier_eV": {"r²SCAN+rVV10": 0.26, "rev-vdW-DF2": 0.26, "optB88-vdW": 0.31, "spread": "0.05 eV (19%)"}, "top_eV": {"r²SCAN+rVV10": -3.91, "rev-vdW-DF2": -3.27, "optB88-vdW": -2.89, "spread": "1.02 eV (26%)"}, "reaction_energy_eV": {"r²SCAN+rVV10": -4.55, "rev-vdW-DF2": -3.88, "optB88-vdW": -3.49, "spread": "1.06 eV (23%)"}, "vibrations": "calculated", "log10_prefactor_per_second_at_250_C": 13.1, "notes_on_the_results": {"doubts": ["An approximate top stands in for its transition state, so its rate is rough."]}}, "log10_rate_of_the_fastest_reaction_per_site_per_second": {"r²SCAN+rVV10": [4.2, 4.2, 4.1], "rev-vdW-DF2": [4.2, 4.2, 4.1], "optB88-vdW": [4.2, 4.2, 4.1], "spread": [0.0, 0.0, 0.0]}, "other_reactions": [{"equation": "Ru(tmm)(CO)₃ → Ru(tmm)(CO)₂* + CO*", "doubts": ["Some of these results are doubtful; see the notes after them."], "r²SCAN+rVV10": {"top_eV": -3.94, "reaction_energy_eV": -4.26}, "notes_on_the_results": {"doubts": ["At 250 °C its product mostly falls back.", "Its top has no imaginary vibration among the atoms that were moved, so it's very flat, or needs more of the face to move.", "Its reaction energy is that of a lower form of the product, to which no way was calculated."]}}], "notes_on_the_results": {"doubts": ["The bound molecule has a bond far longer than in the gas (Ru–C, by 61%), so it's only loosely called whole. Its binding, and the barriers that count from it, are those of a molecule that has already opened or partly come apart."]}}, "SiO₂": {"cell": "1.45 nm², 101 atoms before the gas, 1×1 k-points and 540 eV", "whole_molecule": {"held_by": "1 hydrogen bond between its O and the face's H", "shortest_distances_Å": {"its O to the face's H": 2.04}, "bader_charge_of_the_bound_molecule_e": 0.04, "binding_energy_eV": {"r²SCAN+rVV10": -0.86, "rev-vdW-DF2": -0.73, "optB88-vdW": -1.06, "HSE06-D3(BJ)": -0.93, "ωB97M-V": -0.89, "spread": "0.33 eV (38%)"}, "vibrations": "calculated", "desorption": {"log10_prefactor_per_second_at_250_C": 17.6, "log10_rate_constant_per_second": {"r²SCAN+rVV10": [8.8, 10.5, 11.6], "rev-vdW-DF2": [10.3, 11.7, 12.7], "optB88-vdW": [6.3, 8.5, 9.9], "HSE06-D3(BJ)": [7.9, 9.8, 11.0], "ωB97M-V": [8.4, 10.2, 11.4], "spread": [4.0, 3.2, 2.8]}}}, "fastest_reaction_by_r²SCAN+rVV10_at_250_C": {"equation": "O–H* + Ru(tmm)(CO)₃ → O–Ru(CO)₃(tmm·H)*", "doubts": ["Some of these results are doubtful; see the notes after them."], "sort": "addition of the face's O–H to its tmm ligand and its Ru", "lengths_at_its_top_Å": {"O–H, parting": 1.51, "H–C, forming": 1.3, "Ru–O, forming": 3.41}, "bader_charge_of_the_gas's_atoms_at_its_end_e": 0.73, "barrier_eV": {"r²SCAN+rVV10": 1.03, "rev-vdW-DF2": 0.96, "optB88-vdW": 0.96, "HSE06-D3(BJ)": 1.05, "ωB97M-V": 1.02, "spread": "0.09 eV (9%)"}, "top_eV": {"r²SCAN+rVV10": 0.17, "rev-vdW-DF2": 0.24, "optB88-vdW": -0.1, "HSE06-D3(BJ)": 0.12, "ωB97M-V": 0.13, "spread": "0.34 eV (200%)"}, "reaction_energy_eV": {"r²SCAN+rVV10": -1.23, "rev-vdW-DF2": -1.05, "optB88-vdW": -1.39, "HSE06-D3(BJ)": -1.19, "ωB97M-V": -1.33, "spread": "0.34 eV (28%)"}, "vibrations": "calculated", "log10_prefactor_per_second_at_250_C": 12.0, "notes_on_the_results": {"doubts": ["By r²SCAN+rVV10 at 250 °C its product mostly falls back, so its rate rests on the assumed further step, and would be higher if that is quicker.", "Its reaction energy is that of a lower form of the product, to which no way was calculated."]}}, "log10_rate_of_the_fastest_reaction_per_site_per_second": {"r²SCAN+rVV10": [-3.4, -3.8, -5.5], "rev-vdW-DF2": [-4.3, -5.5, -6.9], "optB88-vdW": [-0.3, -2.2, -4.2], "HSE06-D3(BJ)": [-2.8, -4.1, -5.8], "ωB97M-V": [-3.0, -3.0, -4.6], "spread": [4.0, 3.3, 2.7]}, "other_reactions": [{"equation": "Ru(tmm)(CO)₃ → Ru(tmm)(CO)₂* + CO", "doubts": ["Some of these results are doubtful; see the notes after them."], "r²SCAN+rVV10": {"top_eV": 1.03, "reaction_energy_with_the_by_product_in_the_gas_eV": 0.93}, "notes_on_the_results": {"doubts": ["Its saddle is very loose, or another motion's."]}}]}}, "inhibitor_on_the_clean_surfaces": {"Ru(0001)": {"cell": "1.01 nm², 64 atoms before the gas, 3×3 k-points and 510 eV", "whole_molecule": {"held_by": "2 bonds between its Cl and the face's Ru", "shortest_distances_Å": {"its Cl to the face's Ru": 2.6}, "bader_charge_of_the_bound_molecule_e": -0.05, "binding_energy_eV": {"r²SCAN+rVV10": -1.11, "rev-vdW-DF2": -0.83, "optB88-vdW": -0.91, "spread": "0.28 eV (25%)"}, "vibrations": "calculated", "desorption": {"log10_prefactor_per_second_at_250_C": 17.7, "log10_rate_constant_per_second": {"r²SCAN+rVV10": [5.3, 7.7, 9.3], "rev-vdW-DF2": [8.6, 10.4, 11.5], "optB88-vdW": [7.6, 9.5, 10.8], "spread": [3.3, 2.7, 2.2]}}}, "fastest_reaction_by_r²SCAN+rVV10_at_250_C": {"equation": "Si(nPr)Cl₃ → SiC₃H₇Cl* + Cl* + Cl*, in which further bonds part too", "doubts": ["Some of these results are doubtful; see the notes after them."], "sort": "scission of its Si–Cl bond", "lengths_at_its_top_Å": {"Si–Cl, parting": 2.14}, "bader_charge_of_the_gas's_atoms_at_its_end_e": -0.69, "barrier_eV": {"r²SCAN+rVV10": 0.38, "rev-vdW-DF2": 0.38, "optB88-vdW": 0.45, "spread": "0.07 eV (18%)"}, "top_eV": {"r²SCAN+rVV10": -0.73, "rev-vdW-DF2": -0.45, "optB88-vdW": -0.46, "spread": "0.28 eV (38%)"}, "reaction_energy_eV": {"r²SCAN+rVV10": -4.07, "rev-vdW-DF2": -3.61, "optB88-vdW": -3.47, "spread": "0.60 eV (15%)"}, "vibrations": "calculated", "log10_prefactor_per_second_at_250_C": 12.4, "notes_on_the_results": {"doubts": ["Bonds other than its own changed too, and the energies include that.", "Its reaction energy is that of a lower form of the product, to which no way was calculated."]}}, "log10_rate_of_the_fastest_reaction_per_site_per_second": {"r²SCAN+rVV10": [5.3, 5.2, 5.0], "rev-vdW-DF2": [4.8, 3.9, 3.2], "optB88-vdW": [4.8, 4.0, 3.3], "spread": [0.5, 1.3, 1.8]}, "other_reactions": [{"equation": "Si(nPr)Cl₃ → SiC₃H₇* + Cl* + Cl* + Cl*", "doubts": ["Some of these results are doubtful; see the notes after them."], "r²SCAN+rVV10": {"top_eV": -0.46, "reaction_energy_eV": -4.7}, "notes_on_the_results": {"doubts": ["Its reaction energy is that of a lower form of the product, to which no way was calculated."]}}]}, "SiO₂": {"cell": "1.45 nm², 101 atoms before the gas, 1×1 k-points and 540 eV", "whole_molecule": {"held_by": "2 hydrogen bonds between its Cl and the face's H", "shortest_distances_Å": {"its Cl to the face's H": 2.34}, "bader_charge_of_the_bound_molecule_e": 0.04, "binding_energy_eV": {"r²SCAN+rVV10": -0.82, "rev-vdW-DF2": -0.78, "optB88-vdW": -1.09, "HSE06-D3(BJ)": -0.99, "ωB97M-V": -0.88, "spread": "0.31 eV (38%)"}, "vibrations": "calculated", "desorption": {"log10_prefactor_per_second_at_250_C": 17.7, "log10_rate_constant_per_second": {"r²SCAN+rVV10": [9.2, 10.8, 11.9], "rev-vdW-DF2": [9.7, 11.2, 12.2], "optB88-vdW": [6.0, 8.2, 9.7], "HSE06-D3(BJ)": [7.2, 9.3, 10.6], "ωB97M-V": [8.5, 10.3, 11.4], "spread": [3.7, 3.0, 2.5]}}}, "fastest_reaction_by_r²SCAN+rVV10_at_250_C": {"equation": "O–H* + Si(nPr)Cl₃ → O–Si(nPr)Cl₂* + HCl", "sort": "exchange of its Cl with the face's O–H", "lengths_at_its_top_Å": {"O–H, parting": 0.97, "Si–Cl, parting": 2.23, "H–Cl, forming": 2.19, "Si–O, forming": 1.95}, "barrier_eV": {"r²SCAN+rVV10": 1.28, "rev-vdW-DF2": 1.29, "optB88-vdW": 1.46, "HSE06-D3(BJ)": 1.38, "ωB97M-V": 1.34, "spread": "0.18 eV (14%)"}, "top_eV": {"r²SCAN+rVV10": 0.46, "rev-vdW-DF2": 0.51, "optB88-vdW": 0.36, "HSE06-D3(BJ)": 0.39, "ωB97M-V": 0.45, "spread": "0.15 eV (33%)"}, "reaction_energy_with_the_by_product_in_the_gas_eV": {"r²SCAN+rVV10": -0.51, "rev-vdW-DF2": -0.44, "optB88-vdW": -0.62, "HSE06-D3(BJ)": -0.58, "ωB97M-V": -0.56, "spread": "0.18 eV (35%)"}, "the_same_with_the_product_settled_to_a_lower_form_which_the_rates_do_not_use_eV": {"r²SCAN+rVV10": -0.67, "rev-vdW-DF2": -0.6, "optB88-vdW": -0.78, "HSE06-D3(BJ)": -0.76, "ωB97M-V": -0.71, "spread": "0.18 eV (27%)"}, "desorption_barrier_of_the_by_product_eV": {"r²SCAN+rVV10": 0.48, "rev-vdW-DF2": 0.46, "optB88-vdW": 0.54, "HSE06-D3(BJ)": 0.49, "ωB97M-V": 0.43, "spread": "0.11 eV (23%)"}, "vibrations": "calculated", "log10_prefactor_per_second_at_250_C": 11.4}, "log10_rate_of_the_fastest_reaction_per_site_per_second": {"r²SCAN+rVV10": [-7.7, -6.5, -5.6], "rev-vdW-DF2": [-8.3, -7.0, -6.0], "optB88-vdW": [-6.6, -5.6, -4.9], "HSE06-D3(BJ)": [-6.9, -5.8, -5.1], "ωB97M-V": [-7.6, -6.4, -5.6], "spread": [1.7, 1.4, 1.1]}}}, "inhibitor_layers": {"Ru(0001)": {"form": "a layer of SiC₃H₇Cl and Cl from Si(nPr)Cl₃, held by Si–Ru and Cl–Ru bonds (Si(nPr)Cl₃ → SiC₃H₇Cl* + 2 Cl*)", "doubts": ["Some of these results are doubtful; see the notes after them."], "molecules_in_the_cell": 2, "molecules_per_nm2": 1.3, "height_Å": 5.3, "bonds_to_the_face_of_its_largest_fragment": {"Si–Ru": {"for_each_molecule": 2.0, "mean_Å": 2.35}, "Cl–Ru": {"for_each_molecule": 1.0, "mean_Å": 2.51}}, "share_of_the_face_hidden_from_above": 0.64, "widest_opening_from_above_Å": 4.7, "widest_opening_with_one_missing_Å": 6.9, "energy_of_adding_the_first_eV": {"r²SCAN+rVV10": -4.3, "rev-vdW-DF2": -3.79, "optB88-vdW": -3.65, "spread": "0.65 eV (15%)"}, "loss_by_heat": {"equation": "C₃H₇ClSi* → C₃H₇* + ClSi*", "doubts": ["Some of these results are doubtful; see the notes after them."], "top_eV": {"r²SCAN+rVV10": 0.76, "rev-vdW-DF2": 0.72, "optB88-vdW": 0.77, "spread": "0.05 eV (7%)"}, "reaction_energy_eV": {"r²SCAN+rVV10": 0.27, "rev-vdW-DF2": 0.27, "optB88-vdW": 0.35, "spread": "0.08 eV (30%)"}, "vibrations": "estimated", "log10_rate_of_crossing_its_top_per_molecule_per_second": {"r²SCAN+rVV10": [3.9, 5.7, 7.0], "rev-vdW-DF2": [4.4, 6.1, 7.3], "optB88-vdW": [3.8, 5.7, 6.9], "spread": [0.6, 0.4, 0.4]}, "notes_on_the_results": {"doubts": ["By r²SCAN+rVV10 at 250 °C its product mostly falls back, so its rate of crossing is an upper limit on its decomposing by this path.", "A stretch of its way has no located saddle, and a higher one may lie there.", "Its top has no imaginary vibration among the atoms that were moved, so it's very flat, or needs more of the face to move.", "In C₃H₇ClSi* → C₃H₇* + ClSi* nothing was followed to the gas. Its products lie where the path ended, which may be far above their lowest places. So the molecule may decompose nearly as fast as it crosses that top."]}}, "notes_on_the_results": {"doubts": ["A lone molecule's first product reacted further as DFT relaxed it, and the layer is of what it became. In a crowded layer that might not happen."]}}, "SiO₂": {"form": "a layer of SiC₃H₇Cl₂ from Si(nPr)Cl₃, held by Si–O bonds, in place of some of the face's H (Si(nPr)Cl₃ + H* → SiC₃H₇Cl₂* + HCl)", "molecules_in_the_cell": 4, "molecules_per_nm2": 2.8, "height_Å": 4.1, "bonds_to_the_face": {"Si–O": {"for_each_molecule": 1.0, "mean_Å": 1.63}}, "share_of_the_face_hidden_from_above": 0.9, "widest_opening_from_above_Å": 2.2, "widest_opening_with_one_missing_Å": 4.4, "face's_protons_left_in_the_cell": {"O–H": 2}, "energy_of_adding_the_first_eV": {"r²SCAN+rVV10": -0.7, "rev-vdW-DF2": -0.65, "optB88-vdW": -0.85, "HSE06-D3(BJ)": -0.8, "ωB97M-V": -0.76, "spread": "0.20 eV (29%)"}, "notes_on_the_results": {"doubts": ["By r²SCAN+rVV10 this form wouldn't be taken up in 100 s at 100 Pa and then stay for a second, between 100 and 300 °C, so the layer may not form."]}}}, "precursor_on_a_full_layer": {"Ru(0001)": {"note": "These take the layer as given, though r²SCAN+rVV10 doesn't show it to stay at 150 or 250 or 350 °C.", "cell": "1.57 nm², with 128 atoms in the slab and its layer, 2×2 k-points and a cutoff of 540 eV", "doubts": ["Some of these results are doubtful; see the notes after them."], "not_searched": ["No further reaction was searched, since in the learned potential the precursor reacts freely with the face itself."], "whole_molecule": {"held_by": "bonding of its C to the face's Ru", "shortest_distances_Å": {"its C to the face's Ru": 2.4}, "height_of_its_Ru_above_the_undisturbed_layer's_highest_heavy_atom_Å": -1.6, "bader_charge_of_the_bound_molecule_e": -0.06, "binding_energy_eV": {"r²SCAN+rVV10": -1.41, "rev-vdW-DF2": -1.09, "optB88-vdW": -1.16, "spread": "0.32 eV (23%)"}, "vibrations": "estimated", "desorption": {"log10_prefactor_per_second_at_250_C": 17.6, "log10_rate_constant_per_second": {"r²SCAN+rVV10": [1.1, 4.3, 6.4], "rev-vdW-DF2": [4.9, 7.3, 9.0], "optB88-vdW": [4.0, 6.6, 8.4], "spread": [3.8, 3.0, 2.6]}}}, "fastest_reaction_by_r²SCAN+rVV10_at_250_C": {"equation": "Ru(tmm)(CO)₃ → Ru(tmm)(CO)₂* + CO*", "doubts": ["Some of these results are doubtful; see the notes after them."], "sort": "scission of its Ru–CO bond", "lengths_at_its_top_Å": {"Ru–C, parting": 2.75}, "barrier_eV": "Its top lies below the bound state that is given.", "top_eV": {"r²SCAN+rVV10": -3.23, "rev-vdW-DF2": -2.75, "optB88-vdW": -2.68, "spread": "0.55 eV (17%)"}, "reaction_energy_eV": {"r²SCAN+rVV10": -3.47, "rev-vdW-DF2": -3.03, "optB88-vdW": -3.01, "spread": "0.46 eV (13%)"}, "vibrations": "estimated", "notes_on_the_results": {"doubts": ["Its own way in had a hump, which isn't counted, since in the learned potential another pose gets to the face more easily. No path between the two was searched.", "The search moved inhibitors by up to 1.7 Å across the face, and the energies include that. No barrier to those moves was calculated, so the layer may block more than this shows."]}}, "log10_rate_of_the_fastest_reaction_per_site_per_second": {"r²SCAN+rVV10": [4.2, 4.2, 4.1], "rev-vdW-DF2": [4.2, 4.2, 4.1], "optB88-vdW": [4.2, 4.2, 4.1], "spread": [0.0, 0.0, 0.0]}, "other_reactions": [{"equation": "Ru(tmm)(CO)₃ → its products* (Ru–C parted)", "doubts": ["Some of these results are doubtful; see the notes after them."], "r²SCAN+rVV10": {"reaction_energy_eV": -3.53}, "notes_on_the_results": {"doubts": ["No barrier was found.", "That nothing hinders its way from the gas is the learned potential's finding alone.", "The search moved inhibitors by up to 1.7 Å across the face, and the energies include that. No barrier to those moves was calculated, so the layer may block more than this shows."]}}], "notes_on_the_results": {"doubts": ["The search moved inhibitors by up to 1.6 Å across the face, and the energies include that. No barrier to those moves was calculated, so the layer may block more than this shows."]}}, "SiO₂": "It wasn't calculated, since this layer isn't shown to stay at any of these temperatures, by any of the methods."}, "precursor_on_a_layer_with_one_molecule_missing": {"Ru(0001)": {"note": "These take the layer as given, though r²SCAN+rVV10 doesn't show it to stay at 150 or 250 or 350 °C.", "cell": "1.57 nm², with 114 atoms in the slab and its layer, 2×2 k-points and a cutoff of 540 eV", "not_searched": ["No further reaction was searched, since in the learned potential the precursor reacts freely with the face itself."], "whole_molecule": {"held_by": "bonding of its C to the face's Ru, bonding of its Ru to the face's Ru and bonding of its O to the face's Ru", "shortest_distances_Å": {"its Ru to the face's Ru": 2.66, "its C to the face's Ru": 1.97}, "height_of_its_Ru_above_the_undisturbed_layer's_highest_heavy_atom_Å": -1.2, "bader_charge_of_the_bound_molecule_e": -1.07, "binding_energy_eV": {"r²SCAN+rVV10": -3.81, "rev-vdW-DF2": -3.24, "optB88-vdW": -3.07, "spread": "0.74 eV (19%)"}, "vibrations": "estimated", "desorption": {"log10_prefactor_per_second_at_250_C": 18.8, "log10_rate_constant_per_second": {"r²SCAN+rVV10": [-26.3, -17.6, -11.8], "rev-vdW-DF2": [-19.6, -12.2, -7.3], "optB88-vdW": [-17.6, -10.6, -5.9], "spread": [8.7, 7.0, 5.9]}}}, "fastest_reaction_by_r²SCAN+rVV10_at_250_C": {"equation": "Ru(tmm)(CO)₃ → Ru(tmm)(CO)₂* + CO*", "doubts": ["Some of these results are doubtful; see the notes after them."], "sort": "scission of its Ru–CO bond", "lengths_at_its_top_Å": {"Ru–C, parting": 2.51}, "barrier_eV": "Its top lies below the bound state that is given.", "top_eV": {"r²SCAN+rVV10": -3.82, "rev-vdW-DF2": -3.26, "optB88-vdW": -3.2, "spread": "0.62 eV (16%)"}, "reaction_energy_eV": {"r²SCAN+rVV10": -3.94, "rev-vdW-DF2": -3.43, "optB88-vdW": -3.38, "spread": "0.56 eV (14%)"}, "vibrations": "estimated", "log10_prefactor_per_second_at_250_C": 12.4, "notes_on_the_results": {"doubts": ["By r²SCAN+rVV10 at 250 °C its product mostly falls back, so its rate rests on the assumed further step, and would be higher if that is quicker, as when its parts move apart on the metal or one of them desorbs.", "The search moved inhibitors by up to 2.8 Å across the face, and the energies include that. No barrier to those moves was calculated, so the layer may block more than this shows."]}}, "log10_rate_of_the_fastest_reaction_per_site_per_second": {"r²SCAN+rVV10": [2.1, 1.8, 1.6], "rev-vdW-DF2": [2.8, 2.4, 2.1], "optB88-vdW": [3.9, 3.5, 3.1], "spread": [1.8, 1.7, 1.5]}}, "SiO₂": "It wasn't calculated, since this layer isn't shown to stay at any of these temperatures, by any of the methods."}, "comparison": {"about": "These are calculated steps on ideal slabs, and no forecast of whether or where a film grows, even where the methods agree. A rule that we built on such steps called 22 of 50 published cases of selective deposition rightly (44%), where always saying “no selectivity” gets 25. What follows comes from the same states as the rates above. The precursor's uptake is how often an empty site gains it for at least a second. Where the bound molecule stays that long, every collision is assumed to count, less any that a calculated saddle before that state turns back. Otherwise it's the collisions times the chance of its likeliest reaction that leaves its central atom there. It has a range where a product can fall back or carry that atom off, or where the whole molecule, if it ignored its neighbours, would fill most sites but leaves within a second, as the further step that uses that state up takes a second or no time. Where r²SCAN+rVV10 has a by-product leave within that second, its calculated exit is the further step, and gives no range. By our own criterion the inhibitor stays where a lone molecule takes the layer's form within 100 s at 100 Pa, and then can't return to the gas within a second. A form that loses an H to a metal, or an acidic one to a bare metallic nitride's N or a metal's adsorbed O (whose hop to the metal is assumed), stays instead unless it's over 0.2 eV uphill in free energy, with that H adsorbed or gone as H₂ at 0.1 Pa, and always where we lack the H's energy. The layer is then taken to be complete, unless heat removes one of its molecules, or takes one over the top of a scission on a metal (other than a β hydrogen's), within a second, which may only thin it, and the precursor then has no rate. Nor has it where a form that wouldn't last crosses such a top, or loses one of two fragments other than H, sooner than it returns to the gas. Otherwise, where no form stays the surface is taken to be clean, though a few molecules may still break there, and where only another form does, whose layer wasn't calculated, the precursor has no rate. A layer is full by our own cut-off on what a further molecule gains, and a missing molecule's site is as it was before the inhibitor came. Further bonds, cross-links and reactions of a molecule's leftover ligands are left out, and only a few sorts of loss were searched. A form that has given off a by-product is assumed not to return, though on a hydroxylated oxide it might, by taking a neighbouring OH's proton.", "the_inhibitor's_fate": {"Ru(0001)": {"r²SCAN+rVV10": ["thins or decomposes", "thins or decomposes", "thins or decomposes"], "rev-vdW-DF2": ["thins or decomposes", "thins or decomposes", "thins or decomposes"], "optB88-vdW": ["thins or decomposes", "thins or decomposes", "thins or decomposes"]}, "SiO₂": {"r²SCAN+rVV10": ["reacts too slowly to stay", "reacts too slowly to stay", "reacts too slowly to stay"], "rev-vdW-DF2": ["reacts too slowly to stay", "reacts too slowly to stay", "reacts too slowly to stay"], "optB88-vdW": ["reacts too slowly to stay", "reacts too slowly to stay", "reacts too slowly to stay"], "HSE06-D3(BJ)": ["reacts too slowly to stay", "reacts too slowly to stay", "reacts too slowly to stay"], "ωB97M-V": ["reacts too slowly to stay", "reacts too slowly to stay", "reacts too slowly to stay"]}}, "log10_of_the_precursor's_uptake_on_Ru(0001)_over_that_on_SiO₂": {"without the inhibitor": {"r²SCAN+rVV10": [7.6, 8.0, "7.0 to 9.6"], "rev-vdW-DF2": [8.5, "7.9 to 9.6", "7.5 to 11.0"], "optB88-vdW": [4.5, "4.7 to 6.4", "4.8 to 8.3"], "spread": [4.0, 3.3, 2.7]}}, "at_250_C": {"the inhibitor": "By r²SCAN+rVV10, on Ru(0001) the inhibitor thins or decomposes, and on SiO₂ it reacts too slowly to stay. On Ru(0001) heat breaks up a better-held molecule of the layer in very roughly 10^-6 s (C₃H₇ClSi* → C₃H₇* + ClSi*, +0.3 eV), though its fragments may rejoin. What that leaves can differ from the calculated gap. On Ru(0001) the layer is of what a lone molecule went on to become (Si(nPr)Cl₃ → SiC₃H₇Cl* + 2 Cl*) after scission of its Si–Cl bond, which might not happen in a crowd.", "without the inhibitor": "By r²SCAN+rVV10, on Ru(0001) the precursor binds by 4.2 eV and stays, and is assumed to be taken up at every collision, which is an upper limit, as any barrier on its way in is left out. On Ru(0001) its bound state already has a bond far longer than in the gas, and so is partly reacted. On SiO₂ the precursor is taken up by reacting (O–H* + Ru(tmm)(CO)₃ → O–Ru(CO)₃(tmm·H)*), at about 10^-4 s⁻¹. Its calculated uptake is at least tenfold faster on Ru(0001) by all 3 methods."}}, "run_times": {"about": "Measured hours of all the calculations that this pair draws on, most of which other records share. A card is a GPU.", "programs": ["dft", "dft", "PET-MAD-S 1.6.0", "simple-dftd3 1.7"], "r²SCAN+rVV10": {"core_hours": 950.48}, "rev-vdW-DF2": {"core_hours": 186.84}, "optB88-vdW": {"core_hours": 164.36}, "HSE06-D3(BJ)": {"core_hours": 1.57, "card_hours": 0.1}, "ωB97M-V": {"core_hours": 5.82, "card_hours": 0.23}, "searches, and other runs": {"core_hours": 357.35, "card_hours": 0.23}}}